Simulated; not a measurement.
{"formula": "Tl2NpCl6", "space_group": "P2_1/c", "property": "magnetic ground state among collinear orders", "method": {"name": "r²SCAN+U (U = 1 eV on Np)", "program": "dft", "known_error": "Our tests don't give its error for the magnetic order of a compound of Np or Pu, and it can choose the wrong order, or give one to a crystal that really has none."}, "notes": ["The moments are spins alone, and a site's is that within a sphere whose radius is about 0.4 of its atom's shortest bond.", "The values with spin–orbit coupling rest on a further run, with no atom moved and the spins started along c. All the others leave it out. A small change in an actinide's spin doesn't show that the coupling matters little.", "The moments on neptunium are the spins alone, without the orbital moment, which opposes the spin and is usually as large or larger. The real moments on neptunium, and their order, may be quite different, or they may vanish.", "With spin–orbit coupling a gap in r²SCAN+U is usually too narrow, so it needn't be nearer the real one than the gap without."], "caution": "Some of these results are doubtful; see the notes after them.", "values": {"magnetic_order": "ferromagnetic", "kind_of_order_is_decided_in_this_method": false, "net_moment_μB_per_formula_unit": 3.0, "magnetisation_T": 0.12, "site_moments_μB": {"Np": 2.87}, "with_spin_orbit": {"sizes_of_spin_moments_μB": {"Np": 2.73}, "net_spin_moment_μB_per_formula_unit": 2.87}, "without_it_on_the_same_k_points": {"sizes_of_spin_moments_μB": {"Np": 2.87}, "net_spin_moment_μB_per_formula_unit": 3.0}}, "structure": {"cell": {"a": 7.154, "b": 8.202, "c": 12.021, "beta": 123.49}, "sites": [["Tl", "4e", 0.2761, 0.087, 0.7455], ["Np", "2a", 0, 0, 0], ["Cl", "4e", 0.1533, 0.0314, 0.2525], ["Cl", "4e", 0.2207, 0.7263, 0.0501], ["Cl", "4e", 0.3465, 0.1646, 0.0399]], "relaxed_in": "r²SCAN+U (U = 1 eV on Np)", "starting_structure": "a calculated one from the Alexandria database"}, "ground_state": {"method": "r²SCAN+U", "program": "dft", "energy_above_hull_meV_per_atom": 0}, "notes_on_the_results": {"notes": ["The magnetic order is undecided, since the lowest states are too close to rank with confidence. One of them has opposed spins and no net moment, and the values are for another. The spins lie 7.2 Å or more apart and hardly couple, so they would be paramagnetic at all but the lowest temperatures.", "This is the lowest state found from seven collinear starts. The gap depends on the order: in r²SCAN+U and on the same k-points, another state, with opposed spins and no net moment, has a gap that is 0.08 eV wider.", "The electrons with a U may settle in several states, and this is the lowest that a search found in this cell."]}}